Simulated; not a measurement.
{"material": "amorphous SiO₂/largely crystalline HfO₂ with an oxide layer of 75% C and 25% La", "family": "dipole layers between amorphous silica and largely crystalline hafnia", "design": {"dopant": "La", "codopant": "C", "share": 75}, "added_cations_1e14_per_cm2": {"C": 5.44, "La": 1.81}, "method": "Learned potentials made this structure. NEP89 quenched the two films, and PET-MAD relaxed them, and then, with every mass set to 25 u, melted the middle of the stack at 5000 K, held it at 3200 K for 4.5 ps, cooled it to 1400 K in 9 ps and then to 100 K, and relaxed it. r²SCAN at 500 eV (PAW, Γ point, dipole correction) then relaxed it for up to 12 steps, towards 0.12 eV/Å. Atoms tagged 0 stayed where the potentials put them, and those tagged 2 moved as one body. The undoped stacks' and crystalline oxides' values were calculated beforehand in the DFT code, with the same PAW files. A threshold shift is the vacuum step of a blank, which is the same stack with a layer of HfO₂, less this stack's. In trials with C alone, no chain of bonds joined the silica to the hafnia in 12 of 16 cells. The shift of such a cell is that of two separate faces with the oxide between them, and not of a bonded gate stack. About half of the carbon was free CO₂.", "check_against_measurements": "This method missed its check: for six elements, differences between mean shifts were 0.32 V off, where 0.25 was allowed and predicting no change gives 0.44. That supports a large change's direction, and not its size. The other quantities are unchecked.", "limits": "There is no silicon channel, gate metal or fixed charge, and the layer was put at the interface by hand. The potentials have no explicit long-range electrostatics. PET-MAD's energies favour large dipoles more than r²SCAN's do, so it probably exaggerates differences between layers. The slab's free faces can set its gap. The melt's height is fixed by an assumed volume for each oxide, which the added thickness mostly repeats.", "note": "This is one small glass. Its step scatters from glass to glass by 0.6 to 1.2 V, depending on the layer, so only the mean of many is a prediction. A state's shares are as the DFT code divides it among the atoms, and another division would give other shares.", "zero_of_the_shifts": "The blank only adds HfO₂ to HfO₂, which should shift nothing, yet its vacuum step lies 0.26 ± 0.05 V from that of the stack with no layer, for an unknown cause. So the zero of these shifts is unsure by about that much, and those from the blank were mostly more negative than the measured ones.", "r2SCAN": {"vacuum_step_hafnia_less_silica_eV": -1.659, "slab_gap_eV": 4.202, "highest_filled_state_shares": {"O": 0.95, "Si": 0.0, "Hf": 0.04, "C": 0.0, "La": 0.01}, "lowest_empty_state_shares": {"O": 0.4, "Si": 0.0, "Hf": 0.6, "C": 0.0, "La": 0.0}, "threshold_shift_V": -0.031, "largest_force_left_eV_per_angstrom": 0.119, "dopants": {"C": {"effective_coordination_number": 2.6, "oxygen_bond_angstrom": 1.24, "share_of_its_oxygens_on_Si": 0.06, "share_of_its_oxygens_on_Hf": 0.44}, "La": {"effective_coordination_number": 5.79, "oxygen_bond_angstrom": 2.414, "share_of_its_oxygens_on_Si": 0.08, "share_of_its_oxygens_on_Hf": 0.54}}, "Si_O_Si_bridges": 46, "oxygens_on_one_Si": 4, "O_O_bonds": 0}, "structure_from_the_learned_potentials": {"cell_angstrom": [10.5, 10.5, 30.0], "elements": "O O O O O O O O O Si O O Si Si O Si Si Si O O O O O O O Si O O O O O Si O O O O O O O O O O Si Si Si O Si O O O Si O O O Si Si O O Si Si Si O Si O Si Si O O Si O Si Si O Hf O O O O O O O Hf Hf O O O Hf Hf O Hf O O O Hf Hf O Hf O O O Hf O O O O O O Hf O O O O Hf O O Hf O Hf Hf O O O O Hf O Hf O O O O O Hf O Hf Hf O Hf Hf O Hf O Hf O O C C O O O La C O O C O O O O O C O O O C La O O", "tags": "10010001001010111010110111011000110111100011001000000010111011111011000022212112122111212112221111111212121121222111112212211211122222122122212211111111111111111111111", "positions_angstrom": [[2.252, 2.212, 10.307], [7.977, 2.748, 6.801], [0.426, 9.484, 7.383], [5.637, 9.784, 12.959], [2.584, 2.646, 5.673], [4.185, 0.449, 6.135], [9.515, 9.741, 5.197], [1.269, 5.751, 9.527], [2.039, 4.202, 7.7], [7.746, 1.691, 7.996], [0.484, 9.574, 12.016], [6.371, 1.012, 7.54], [2.654, 0.907, 9.397], [0.568, 9.525, 5.757], [5.026, 2.623, 14.623], [5.24, 4.885, 9.57], [1.287, 5.972, 11.111], [9.56, 9.828, 8.171], [6.641, 10.439, 10.18], [1.297, 8.131, 5.259], [8.466, 6.198, 10.051], [4.255, 0.7, 9.551], [8.597, 4.931, 5.559], [8.774, 8.211, 11.787], [7.662, 2.177, 9.554], [3.104, 3.355, 11.106], [0.085, 3.268, 6.171], [5.491, 4.647, 13.164], [7.59, 6.07, 12.529], [8.351, 9.051, 7.416], [9.152, 0.88, 8.001], [5.559, 10.349, 6.793], [5.647, 5.859, 10.779], [10.314, 5.978, 11.824], [2.138, 6.81, 7.435], [2.067, 10.017, 10.056], [9.746, 9.319, 9.67], [6.905, 2.06, 12.063], [2.263, 4.72, 11.527], [9.245, 4.48, 8.143], [2.243, 1.184, 7.826], [7.773, 6.522, 7.511], [8.811, 6.599, 11.575], [4.636, 8.685, 12.21], [9.147, 3.828, 6.635], [1.614, 5.299, 5.377], [4.221, 3.741, 13.747], [8.038, 7.598, 5.174], [1.598, 0.23, 5.424], [6.657, 4.666, 8.77], [1.607, 3.85, 6.181], [4.051, 5.562, 8.693], [10.165, 6.702, 6.54], [6.602, 9.758, 5.653], [7.467, 1.188, 10.838], [1.216, 6.734, 6.1], [3.172, 4.598, 14.547], [5.07, 7.25, 12.793], [5.241, 9.913, 9.554], [2.69, 1.112, 6.256], [5.965, 5.958, 12.348], [1.913, 7.469, 11.263], [9.55, 9.531, 11.258], [4.823, 8.742, 10.6], [1.906, 9.094, 11.409], [8.066, 5.465, 8.691], [4.455, 3.61, 10.208], [8.785, 0.437, 11.469], [8.619, 6.443, 6.138], [5.19, 9.317, 8.024], [2.451, 5.576, 8.448], [8.099, 9.102, 5.804], [5.611, 3.917, 23.009], [4.141, 7.417, 24.396], [2.846, 2.17, 24.771], [5.235, 3.751, 20.1], [5.288, 9.167, 24.822], [9.129, 5.636, 20.275], [7.978, 3.142, 15.203], [8.141, 3.918, 22.819], [9.8, 0.714, 19.811], [6.728, 5.667, 23.3], [1.477, 2.17, 23.296], [2.582, 2.168, 20.687], [1.595, 5.572, 21.227], [4.053, 6.127, 20.622], [1.478, 9.169, 23.294], [0.4, 5.121, 19.496], [0.039, 2.167, 24.823], [3.155, 0.213, 20.623], [3.986, 8.752, 20.438], [2.846, 9.172, 24.769], [2.845, 5.673, 24.77], [4.141, 0.417, 24.399], [6.811, 2.164, 14.036], [6.715, 7.406, 19.135], [3.37, 4.107, 20.565], [7.949, 6.074, 16.498], [10.464, 4.765, 17.567], [8.508, 0.3, 16.58], [8.126, 0.298, 20.72], [2.891, 7.419, 22.812], [0.192, 3.259, 19.905], [5.286, 5.666, 24.822], [7.653, 3.909, 18.44], [8.095, 5.67, 24.775], [9.059, 7.681, 15.42], [8.712, 4.115, 16.778], [0.361, 3.92, 23.01], [4.933, 0.588, 19.676], [0.362, 7.419, 23.009], [0.04, 9.169, 24.822], [9.392, 7.418, 24.402], [1.611, 9.234, 21.194], [7.275, 2.123, 21.124], [7.181, 3.995, 20.324], [6.837, 9.031, 21.216], [2.441, 7.386, 20.698], [4.14, 3.916, 24.4], [8.141, 0.419, 22.817], [5.28, 9.703, 17.941], [8.097, 2.17, 24.776], [8.143, 7.418, 22.817], [0.884, 1.836, 18.71], [1.478, 1.54, 14.659], [6.728, 2.169, 23.302], [2.437, 4.713, 18.93], [9.692, 2.088, 17.273], [9.445, 9.055, 21.024], [2.891, 0.419, 22.813], [5.613, 0.419, 23.009], [9.394, 0.417, 24.4], [0.362, 0.419, 23.005], [1.476, 5.67, 23.296], [5.503, 7.477, 20.651], [5.288, 2.168, 24.826], [6.729, 9.168, 23.299], [0.189, 9.32, 19.415], [5.615, 7.418, 23.008], [9.391, 3.918, 24.403], [8.097, 9.171, 24.774], [8.374, 7.44, 20.437], [2.888, 3.919, 22.815], [0.038, 5.669, 24.824], [5.693, 10.438, 18.852], [2.211, 0.771, 15.133], [4.768, 4.154, 17.113], [6.101, 8.696, 14.884], [9.127, 8.263, 18.675], [2.111, 4.461, 16.519], [8.931, 6.461, 15.642], [6.999, 0.079, 19.007], [9.642, 5.498, 15.214], [6.21, 9.676, 14.156], [6.755, 5.869, 21.217], [3.599, 2.83, 12.541], [1.1, 7.408, 19.256], [2.063, 2.466, 17.321], [5.651, 2.023, 17.292], [9.521, 0.792, 17.069], [1.909, 0.078, 19.118], [6.908, 0.212, 14.489], [2.943, 10.498, 15.582], [5.207, 3.077, 17.205], [7.42, 8.592, 17.075], [3.148, 9.289, 12.46], [0.051, 0.093, 17.48]]}, "structure_after_r2SCAN": {"cell_angstrom": [10.5, 10.5, 30.0], "elements": "O O O O O O O O O Si O O Si Si O Si Si Si O O O O O O O Si O O O O O Si O O O O O O O O O O Si Si Si O Si O O O Si O O O Si Si O O Si Si Si O Si O Si Si O O Si O Si Si O Hf O O O O O O O Hf Hf O O O Hf Hf O Hf O O O Hf Hf O Hf O O O Hf O O O O O O Hf O O O O Hf O O Hf O Hf Hf O O O O Hf O Hf O O O O O Hf O Hf Hf O Hf Hf O Hf O Hf O O C C O O O La C O O C O O O O O C O O O C La O O", "tags": "10010001001010111010110111011000110111100011001000000010111011111011000022212112122111212112221111111212121121222111112212211211122222122122212211111111111111111111111", "positions_angstrom": [[2.277, 2.224, 10.305], [7.977, 2.748, 6.801], [0.426, 9.484, 7.383], [5.621, 9.78, 13.067], [2.584, 2.646, 5.673], [4.185, 0.449, 6.135], [9.515, 9.741, 5.197], [1.274, 5.734, 9.532], [2.039, 4.202, 7.7], [7.746, 1.691, 7.996], [0.5, 9.564, 12.016], [6.371, 1.012, 7.54], [2.669, 0.917, 9.397], [0.568, 9.525, 5.757], [5.134, 2.631, 14.621], [5.245, 4.898, 9.571], [1.31, 5.97, 11.113], [9.56, 9.828, 8.171], [6.658, 10.441, 10.184], [1.297, 8.131, 5.259], [8.484, 6.198, 10.043], [4.271, 0.713, 9.539], [8.597, 4.931, 5.559], [8.788, 8.212, 11.774], [7.662, 2.177, 9.561], [3.131, 3.354, 11.121], [0.085, 3.268, 6.171], [5.512, 4.654, 13.112], [7.605, 6.075, 12.51], [8.351, 9.051, 7.416], [9.152, 0.88, 8.001], [5.559, 10.349, 6.793], [5.652, 5.9, 10.757], [10.334, 5.983, 11.819], [2.138, 6.81, 7.435], [2.09, 10.027, 10.064], [9.766, 9.309, 9.662], [6.946, 2.005, 12.122], [2.294, 4.724, 11.538], [9.245, 4.48, 8.143], [2.243, 1.184, 7.826], [7.773, 6.522, 7.511], [8.83, 6.602, 11.567], [4.646, 8.703, 12.242], [9.147, 3.828, 6.635], [1.614, 5.299, 5.377], [4.302, 3.714, 13.726], [8.038, 7.598, 5.174], [1.598, 0.23, 5.424], [6.657, 4.666, 8.77], [1.607, 3.85, 6.181], [4.051, 5.562, 8.693], [10.165, 6.702, 6.54], [6.602, 9.758, 5.653], [7.49, 1.185, 10.849], [1.216, 6.734, 6.1], [3.259, 4.564, 14.545], [5.087, 7.258, 12.793], [5.254, 9.925, 9.557], [2.69, 1.112, 6.256], [5.982, 5.974, 12.325], [1.932, 7.472, 11.237], [9.571, 9.526, 11.249], [4.841, 8.779, 10.634], [1.922, 9.094, 11.407], [8.066, 5.465, 8.691], [4.48, 3.623, 10.227], [8.819, 0.436, 11.452], [8.619, 6.443, 6.138], [5.19, 9.317, 8.024], [2.451, 5.576, 8.448], [8.099, 9.102, 5.804], [5.861, 3.959, 23.055], [4.391, 7.459, 24.442], [3.096, 2.212, 24.817], [5.443, 3.812, 20.138], [5.538, 9.209, 24.868], [9.344, 5.687, 20.303], [8.046, 3.081, 15.275], [8.391, 3.96, 22.865], [9.991, 0.756, 19.822], [6.978, 5.709, 23.346], [1.727, 2.212, 23.342], [2.801, 2.207, 20.741], [1.798, 5.612, 21.264], [4.264, 6.166, 20.708], [1.728, 9.211, 23.34], [0.595, 5.165, 19.5], [0.289, 2.209, 24.869], [3.359, 0.252, 20.656], [4.191, 8.789, 20.452], [3.096, 9.214, 24.815], [3.095, 5.715, 24.816], [4.391, 0.459, 24.445], [6.904, 2.07, 14.107], [6.884, 7.463, 19.169], [3.574, 4.156, 20.604], [8.041, 6.06, 16.596], [10.652, 4.791, 17.567], [8.723, 0.295, 16.588], [8.336, 0.346, 20.757], [3.141, 7.461, 22.858], [0.435, 3.309, 19.929], [5.536, 5.708, 24.868], [7.872, 3.93, 18.494], [8.346, 5.712, 24.821], [8.987, 7.626, 15.31], [8.885, 4.085, 16.797], [0.611, 3.962, 23.056], [5.14, 0.65, 19.722], [0.612, 7.461, 23.055], [0.29, 9.211, 24.868], [9.642, 7.46, 24.448], [1.831, 9.276, 21.235], [7.498, 2.168, 21.171], [7.384, 4.04, 20.364], [7.066, 9.07, 21.262], [2.641, 7.424, 20.742], [4.39, 3.958, 24.446], [8.391, 0.461, 22.863], [5.471, 9.812, 17.948], [8.347, 2.212, 24.822], [8.393, 7.46, 22.863], [1.096, 1.875, 18.724], [1.574, 1.499, 14.621], [6.978, 2.211, 23.348], [2.655, 4.789, 18.973], [9.894, 2.102, 17.272], [9.663, 9.091, 21.041], [3.141, 0.461, 22.859], [5.863, 0.461, 23.055], [9.644, 0.459, 24.446], [0.612, 0.461, 23.051], [1.726, 5.712, 23.342], [5.705, 7.524, 20.707], [5.538, 2.21, 24.872], [6.979, 9.21, 23.345], [0.384, 9.356, 19.43], [5.865, 7.46, 23.054], [9.641, 3.96, 24.449], [8.347, 9.213, 24.82], [8.576, 7.485, 20.448], [3.138, 3.961, 22.861], [0.288, 5.711, 24.87], [5.894, 10.515, 18.882], [2.324, 0.724, 15.059], [4.978, 4.27, 17.14], [5.99, 8.633, 14.99], [9.309, 8.316, 18.685], [2.342, 4.559, 16.574], [8.922, 6.42, 15.64], [7.198, 0.125, 19.045], [9.638, 5.456, 15.209], [6.154, 9.621, 14.285], [6.984, 5.921, 21.253], [3.636, 2.803, 12.544], [1.302, 7.444, 19.295], [2.256, 2.526, 17.335], [5.848, 2.13, 17.334], [9.73, 0.801, 17.076], [2.111, 0.124, 19.157], [6.886, 0.126, 14.657], [3.07, 10.442, 15.477], [5.408, 3.189, 17.25], [7.55, 8.613, 17.096], [3.146, 9.28, 12.479], [0.261, 0.115, 17.503]]}, "run_times": ["melt and quench of 2 cells with the learned potential PET-MAD, 64 runs (167 atoms): 2,798 to 6,594 s each on 4 vCPUs (AMD EPYC, Intel Xeon).", "r²SCAN relaxation, 121 runs (167 atoms): 194 to 1,022 s each on 16 vCPUs (AMD EPYC, Intel Xeon).", "HSE06 single point, 4 runs (167 atoms): 457 to 934 s each on 16 vCPUs (AMD EPYC, Intel Xeon)."]}